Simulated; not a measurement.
{"formula": "V4W2Al3", "space_group": "P-1", "property": "orbital make-up of the electronic states", "method": {"name": "r²SCAN, with Löwdin's projections of the states", "program": "our DFT code", "known_error": "In our tests on 61 crystals, our DFT code and VASP agreed within 0.05 eV on a centre and 1 point on a share nine times in ten, but another choice of orbitals often changes a share by 10 to 60% of itself, and typically moves a centre by 0.1 eV, or by 0.3 for an early metal's d and 0.7 for a metal's p."}, "notes": ["Our DFT code projects the states on free atoms' orbitals, made orthogonal by Löwdin's method, and our own script averages over energy, so counts and shares are approximate.", "A shell's centre is the mean energy of the middle 80% of its filled states, over all its element's atoms, and its marks are the means around their 10% and 90% points. Its count includes its share of the bonds, so a formally empty shell has one too.", "Energies are from the Fermi level, and states are counted down to −17 eV. A shell may have gaps between its marks, so its centre is a mean and needn't be a level. Weight in a distant band can pull a mark far out, and the centre too.", "Densities of states are of both spins, and are converged to about 5%, except beside narrow peaks and in dips. Those at the Fermi level are averaged over about 0.1 eV, so beside a steep edge they take in its tail.", "The rest of the states lies in shells that aren't named, such as most elements' outer s, or in no orbital, as between the atoms. Most metals' empty p shells aren't projected on, so their neighbours' counts and shares take in part of that weight.", "These states are calculated without spin–orbit coupling, which would split W 5d."], "structure": {"cell": {"a": 2.642, "b": 6.754, "c": 7.459, "alpha": 100.59, "beta": 91.08, "gamma": 95.53}, "sites": [["V", "2i", 0.3873, 0.9953, 0.667], ["V", "2i", 0.4618, 0.3386, 0.2228], ["W", "2i", 0.2422, 0.6683, 0.1123], ["Al", "1a", 0, 0, 0], ["Al", "2i", 0.0819, 0.3159, 0.5509]], "relaxed_in": "r²SCAN", "starting_structure": "a calculated one from the Alexandria database"}, "values": {"filled_shells": {"V 3d": {"electrons_per_atom": 4.0, "centre_eV": -1.4, "lower_mark_eV": -3.6, "upper_mark_eV": -0.4}, "W 5d": {"electrons_per_atom": 5.0, "centre_eV": -2.62, "lower_mark_eV": -4.7, "upper_mark_eV": -0.8}, "Al 3p": {"electrons_per_atom": 2.4, "centre_eV": -3.4, "lower_mark_eV": -6.8, "upper_mark_eV": -1.0}}, "states_at_the_fermi_level_per_eV_per_atom": 0.54, "mean_states_per_eV_per_atom_in_ranges_from_the_fermi_level": {"−1.5 to 0 eV": 1.08, "−0.3 to 0 eV": 0.65, "0 to 0.3 eV": 0.49, "0 to 1.5 eV": 0.59}, "shares_at_the_fermi_level_percent": {"V 3d": 69, "W 5d": 16, "Al 3p": 6, "the rest": 9}, "states_at_the_fermi_level_per_eV_per_atom_of_its_element": {"V 3d": 0.84, "W 5d": 0.38, "Al 3p": 0.095}}, "ground_state": {"method": "r²SCAN", "program": "our DFT code", "energy_above_hull_meV_per_atom": 104, "magnetic_order": "none"}, "notes_on_the_results": {"notes": ["Within 1.5 eV of the Fermi level the density of states, per eV and atom and averaged over about 0.1 eV, is highest (1.44) at −1.05 eV. It stays above half of that from −1.78 to −0.23 eV, which reaches beyond those 1.5 eV. Within 1.5 eV of the Fermi level it is lowest (0.49) at +0.15 eV."]}, "run_times": {"this_property": ["Our DFT code, r²SCAN single point with density of states (9 atoms, 390 k-points, 2,250-point k-mesh for the density of states): 29 s on 16 vCPUs (AMD EPYC)."]}}